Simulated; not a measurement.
{"formula": "KH2PO3S", "space_group": "Cm", "property": "spin–orbit splittings at the band edges", "method": {"name": "r²SCAN with spin–orbit coupling", "program": "dft", "known_error": "In our tests on 11 semiconductors with no atom heavier than tellurium, r²SCAN's split-off energies were typically 5% under the measured ones (in Carrier and Wei, arXiv:cond-mat/0403409), while its gaps are usually too narrow, and its spin splittings have had only one test against measurement (Sakano et al., arXiv:1205.3005)."}, "notes": ["The bands, and so the gap, were made self-consistent with spin–orbit coupling, with no atom moved.", "Coordinates of k are in the reciprocal axes of the conventional cell.", "The remaining notes are on the crystal's structure and ground state.", "The gap in r²SCAN is typically 20 to 30% too narrow, by our tests."], "values": {"r²SCAN_gap_without_the_coupling_eV": 5.28, "r²SCAN_gap_with_the_coupling_eV": 5.26, "valence_top_at": "near k = (0.04, 0.24, −0.51)", "conduction_bottom_at": "Γ", "valence_spin_splitting_meV": 43, "conduction_spin_splitting_meV": 0, "conduction_spin_splitting_coefficient_α_eV_Å": "under 0.05"}, "structure": {"cell": {"a": 6.51, "b": 6.311, "c": 5.925, "beta": 109.51}, "sites": [["K", "2a", 0, 0, 0], ["H", "4b", 0.1734, 0.1906, 0.5808], ["P", "2a", 0.5003, 0, 0.5001], ["O", "2a", 0.2612, 0, 0.4854], ["O", "4b", 0.1133, 0.305, 0.6627], ["S", "2a", 0.5461, 0, 0.1871]], "relaxed_in": "r²SCAN", "starting_structure": "a measured one from the Crystallography Open Database"}, "ground_state": {"method": "r²SCAN", "program": "dft", "energy_above_hull_meV_per_atom": 0, "magnetic_order": "none"}, "notes_on_the_results": {"notes": ["Without the coupling, neither edge is a threefold level that lies clear of the other bands, so no split-off energy is given.", "Spins at the valence edge: the band's two branches lie 43 meV apart, with their spins along [0 0 1]. The edge is a valley away from the k-points at which time reversal makes them meet, so it has no linear coefficient. Of such points the band comes nearest to the edge at the zone-boundary point k = (0, 0, 0.5), 37 meV lower, near which its branches part by 2αk, with α of 0.34 eV Å along [0 1 0] and next to nothing across it.", "Spins at the conduction edge: the band's two branches lie within 1 meV of each other. Near Γ they have no splitting that is linear in k, or one with a coefficient under 0.05 eV Å. The fit gives about 0.007, which is too small to be resolved here."]}, "run_times": {"this_property": ["r²SCAN+SOC single point with band energies (8 atoms, 100 k-points, with a search for the band edges over many further k-points): 14 s on 16 vCPUs (AMD EPYC)."]}}